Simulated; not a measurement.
{"formula": "Sn3(PO4)2", "space_group": "C2/c", "property": "relaxed structure and formation energy", "method": {"name": "r²SCAN", "program": "dft", "known_error": "On oxides and halides in our tests, it missed measured formation enthalpies by 0.07 eV per atom and volumes by 1% on average. Its competing phases and elements may have used any of our builds. Put on one zero, their energies agreed within 0.13 meV per atom in nine of ten, but about one magnetic run in fifty ended in another state."}, "notes": ["The values with spin–orbit coupling rest on a further run, with no atom moved. All the others leave it out.", "The hull is built from a list of measured and predicted phases of these elements, in the same method. Most of those were relaxed by a learned potential and then loosely by DFT, which in a few left the potential's cell as it was.", "A label such as Sn1 counts that element's sites, in the structure's order.", "The formation energy is relative to grey Sn, black P (measured enthalpies usually start from red P or else from white P, which lies higher) and O₂ molecules.", "The gap in r²SCAN is typically 20 to 30% too narrow, by our tests."], "caution": "Some of these results are doubtful; see the notes after them.", "values": {"formation_energy_eV_per_atom": -1.97, "energy_above_hull_meV_per_atom": 23, "cohesive_energy_eV_per_atom": 4.99, "band_gap_eV": 2.74, "gap_is_direct": false, "least_direct_gap_eV": 3.17, "density_g_per_cm3": 4.38, "volume_Å3_per_atom": 15.93, "magnetic_order": "none", "formation_energy_with_spin_orbit_eV_per_atom": -1.963, "band_gap_with_spin_orbit_eV": 2.72, "least_direct_gap_with_spin_orbit_eV": 3.14, "dimensions_of_bonding": 3, "is_polar": false, "nearest_neighbours_Å": {"P–O": 1.52, "Sn–O": 2.14}, "neighbours": {"Sn1": "4 O (2 at 2.14 and 2 at 2.69 Å, the nearest two 85° apart) [SnO₄, with angles of 80, 85, 104 and 175°; 2 more O at 3.07 Å]", "Sn2": "4 O (3 at 2.15 to 2.21 and 1 at 2.90 Å) [SnO₃ trigonal pyramid; 1 more O at 3.03 Å]", "P": "4 O (1 at 1.52, 1 at 1.54 and 2 at 1.56 Å)", "O1 and O3": "1 P at 1.56 Å and 2 Sn (1 at 2.14 to 2.21 and 1 at 2.69 to 2.90 Å)", "O2 and O4": "1 P at 1.52 to 1.54 Å and 1 Sn at 2.15 to 2.16 Å (P–O–Sn 123 to 140°)"}, "shortest_distances_of_other_pairs_Å": {"Sn–P": 3.16, "Sn–Sn": 3.69}, "lowest_mixture_of_other_formulas": [{"formula": "Sn4O(PO4)2", "space_group": "P2_1/c", "share_of_atoms": 0.577, "formation_energy_eV_per_atom": -1.912, "structure_is_from": "the Materials Project"}, {"formula": "Sn2P2O7", "space_group": "P-1", "share_of_atoms": 0.423, "formation_energy_eV_per_atom": -2.061, "structure_is_from": "the Materials Project"}], "energy_above_that_mixture_meV_per_atom": 5}, "measured": ["Measured on Sn3(PO4)2 (amorphous): density 3.823 g/cm³ (290 K).", "Measured on Sn3P2O8 (P21/c): volume 16.85 Å³/atom (diffraction)."], "structure": {"cell": {"a": 11.91, "b": 8.5, "c": 9.296, "beta": 118.34}, "sites": [["Sn", "4e", 0, 0.0871, 0.25], ["Sn", "8f", 0.1454, 0.4579, 0.9504], ["P", "8f", 0.2351, 0.2062, 0.6901], ["O", "8f", 0.1188, 0.2738, 0.244], ["O", "8f", 0.1593, 0.3559, 0.6152], ["O", "8f", 0.192, 0.0735, 0.5586], ["O", "8f", 0.2113, 0.1573, 0.833]], "relaxed_in": "r²SCAN", "before_relaxation": {"source": "a guess, made by putting other elements into another crystal's structure, and relaxing or resizing it with learned potentials", "space_group": "C2/c", "cell": {"a": 11.547, "b": 8.921, "c": 9.096, "beta": 115.18}, "sites": [["Sn", "4e", 0, 0.0999, 0.25], ["Sn", "8f", 0.1484, 0.4736, 0.9651], ["P", "8f", 0.2316, 0.2037, 0.694], ["O", "8f", 0.1206, 0.2806, 0.2413], ["O", "8f", 0.1607, 0.3519, 0.6372], ["O", "8f", 0.1891, 0.0904, 0.55], ["O", "8f", 0.2036, 0.14, 0.8327]]}}, "notes_on_the_results": {"notes": ["DFT reaches this structure both by itself and after a learned potential has taken the relaxation's first steps. No distortion of lower symmetry was looked for, except any that an order of spins or orbitals brings, so the crystal may be unstable against one.", "Through its 4 O, Sn1 shares corners with 4 Sn (Sn–O–Sn 107 to 116°) and 4 P. Through its 4 O, Sn2 shares an edge with 1 P, and corners with 2 Sn (Sn–O–Sn 107 to 116°) and 2 P. Through its 4 O, P shares an edge with 1 Sn, and corners with 4 Sn.", "The crystal lies 23 meV per atom above another structure of this formula, a measured one (COD 2106762) in space group P2_1/c. That structure has a formation energy of −1.993 eV per atom and 17.3 Å³ per atom, and is listed with 52 atoms in its primitive cell. On its own mesh of k-points, that structure's gap is 3.8 eV in r²SCAN.", "No moments survive from a start with parallel spins.", "The band gap is indirect, from a point near k = (0.55, 0, −0.29) to the zone-boundary point k = (1, 0, 0). The least direct gap lies at a point near k = (0.89, 0, −0.69). Here k is in the reciprocal axes of the conventional cell."]}, "run_times": {"relaxation_and_ground_state": ["The learned potential PET-MAD, first guess at the structure, which DFT may not use (26 atoms): 13 s on 4 vCPUs (AMD EPYC).", "r²SCAN single point, 3 runs (26 atoms): from 9 s (30 k-points, spin-polarised) to 17 s (100 k-points) on 16 vCPUs (AMD EPYC), summing to 37 s.", "r²SCAN single point (26 atoms, 18 k-points): 9 s on 4 vCPUs (AMD EPYC).", "r²SCAN relaxation, 2 runs (26 atoms): 13 s (18 k-points, 7 steps) and 18 s (30 k-points, 8 steps) on 16 vCPUs (AMD EPYC).", "r²SCAN single point with band energies, 4 runs (26 atoms, 30 k-points): from 8 s (bands at 15 k-points) to 14 s (bands at 63 k-points) on 16 vCPUs (AMD EPYC), summing to 44 s.", "r²SCAN+SOC single point with band energies (26 atoms, 18 k-points, bands at 11 k-points): 17 s on 16 vCPUs (AMD EPYC).", "Together these used 36 vCPU-minutes."]}}